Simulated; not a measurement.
{"formula": "FeC6H2O4N2·2H2O", "space_group": "P-1", "property": "dielectric response", "method": {"name": "r²SCAN+rVV10 finite displacements for the vibrations and the Born charges, by forces and Berry phases, and HSE06 perturbation theory for the electronic permittivity, at 0 K, in its magnetic order", "program": "dft", "known_error": "In our tests of this method on magnetic insulators in which HSE06 gave a value, most of them with a U, the electronic permittivity was typically 5% from the measured one (12 crystals, whose mean errors reached 10%), and the static one typically 7% (15, many measured at room temperature, whose mean errors reached 21%), but no tested crystal was molecular or hydrogen-bonded or was made of layers or chains."}, "notes": ["Perturbation theory here doesn't take r²SCAN with spin, so the electronic permittivity is HSE06's, on the same structure.", "The remaining notes are on the crystal's structure and ground state.", "Without a U, the gap in r²SCAN+rVV10 of a compound with moments on an open d shell can be several times too narrow.", "r²SCAN+rVV10 can choose the wrong magnetic order, or give one to a crystal that really has none."], "caution": "Some of these results are doubtful; see the notes after them.", "values": {"static_permittivity": null, "electronic_permittivity": null, "ionic_permittivity": null, "refractive_index": null, "principal_refractive_indices": null, "birefringence": null, "reflectance_below_the_gap": null, "electronic_polarisability_Å3_per_formula_unit": null, "static_permittivity_tensor": null, "electronic_permittivity_tensor": null, "born_charges_e": null, "infrared_active_frequencies_cm-1": null, "permittivity_that_each_adds": null, "other_optical_frequencies_cm-1": null, "highest_polar_longitudinal_frequency_cm-1": null}, "structure": {"cell": {"a": 4.98, "b": 6.353, "c": 6.96, "alpha": 99.25, "beta": 103.41, "gamma": 111.9}, "sites": [["Fe", "1a", 0, 0, 0], ["C", "2i", 0.0964, 0.875, 0.3841], ["C", "2i", 0.1072, 0.8574, 0.5809], ["C", "2i", 0.2172, 0.7448, 0.2549], ["O", "2i", 0.1936, 0.7762, 0.0751], ["O", "2i", 0.3356, 0.6231, 0.328], ["O", "2i", 0.4326, 0.2899, 0.125], ["N", "2i", 0.0126, 0.9833, 0.6994], ["H", "2i", 0.2004, 0.7451, 0.6443], ["H", "2i", 0.4207, 0.6856, 0.9508], ["H", "2i", 0.4298, 0.4375, 0.1955]], "relaxed_in": "r²SCAN+rVV10", "starting_structure": "a measured one from the Crystallography Open Database"}, "ground_state": {"method": "r²SCAN+rVV10", "program": "dft", "energy_above_hull_meV_per_atom": 147, "magnetic_order": "antiferromagnetic"}, "notes_on_the_results": {"notes": ["The numbers that follow are only as calculated, and are too unsure to count as results. In r²SCAN+rVV10 the least direct gap is only 0.29 eV, under our limit of 0.3 eV, below which the response to a field may not be converged.", "Electronic permittivity ε∞, with the ions held: principal values of 2.18, 3.34 and 6.14, with a mean of 3.89. Well below the gap and above the vibrations, the mean gives a refractive index of 1.971, and the birefringence is 1.000.", "Born charges in e, as means over directions, with their range over an element's sites: Fe −1.16, C −0.53 to +1.73, O −1.54 to −0.97, N +1.55, H +0.20 to +0.81.", "Static permittivity, with the ions free and the cell held: principal values of 3.52, 6.22 and 22.8, with a mean of 10.8. Of the 6.95 that the ions add to the mean permittivity, 2.41 comes from the vibration at 149 cm⁻¹ (kinetic energy 42% Fe, 32% O and 17% C), 1.15 from that at 258 cm⁻¹ (39% Fe, 27% O, 20% C and 11% N) and 0.87 from that at 160 cm⁻¹ (52% O, 26% Fe and 16% C). The polar vibrations' mean frequency, weighted by what each adds and taken over inverse squares, is 190 cm⁻¹.", "Optical vibrations at Γ, without the longitudinal shift, run from 114 to 3451 cm⁻¹, and number 60. The lowest optical vibration's kinetic energy is 65% O, 21% Fe and 12% C, and the highest one's 93% H. With the field that a long polar wave brings, the highest frequency in any direction is 3491 cm⁻¹.", "A comparison in PBEsol, with a U of 3.5 eV on Fe, without dispersion forces, on the crystal relaxed again, gave no result. The electrons, or their response, did not reach self-consistency. That relaxation, and any run in PBEsol with phonons or Berry phases, count in this record's times, but not in its values.", "The remaining notes are on the crystal's structure and ground state.", "Its volume ends 8% smaller than in the measured structure from which it began. The calculation leaves out thermal and zero-point expansion."]}, "run_times": {"this_property": ["r²SCAN+rVV10 finite-difference Γ-point phonons with their ground state (42 atoms, 120 k-points, spin-polarised): 90 min on 16 vCPUs (Intel Xeon).", "r²SCAN+rVV10 single point with Berry-phase polarisation, 64 runs (42 atoms, 150 k-points, spin-polarised): 18 s to 3.2 min each on 16 vCPUs, summing to 1.8 h.", "HSE06 single point (42 atoms, 36 k-points, spin-polarised): 60 s on 16 vCPUs (AMD EPYC).", "HSE06 DFPT permittivity and Born charges with their ground state (42 atoms, 36 k-points, further k-points of its own for the field's response, spin-polarised): 30 min on 32 vCPUs (Intel Xeon).", "PBEsol+U single point, 2 runs (42 atoms, 36 k-points, spin-polarised): 11 to 12 s each on 16 vCPUs (AMD EPYC).", "PBEsol+U search for the lowest filling of the orbitals (42 atoms, 8 k-points, spin-polarised, light settings): 27 s on 4 vCPUs (AMD EPYC).", "PBEsol+U relaxation, 3 runs (42 atoms, spin-polarised): from 30 s (48 k-points, 2 steps) to 3.2 min (48 k-points, 29 steps) on 16 vCPUs (AMD EPYC), summing to 4.4 min.", "PBEsol+U single point with band energies, 3 runs (42 atoms, 96 k-points, spin-polarised): from 29 s (bands at 30 k-points) to 53 s (bands at 117 k-points) on 16 vCPUs (AMD EPYC), summing to 1.9 min.", "PBEsol+U DFPT Γ-point phonons, permittivity and Born charges with their ground state, with its SCF unconverged, 2 runs (42 atoms, 60 k-points, spin-polarised): 56 min to 3.6 h each on 16 vCPUs (Intel Xeon).", "Together these used 143 vCPU-hours."]}}